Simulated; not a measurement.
{"formula": "YMgGa3", "space_group": "Cmcm", "property": "optical response and colour of a metal", "method": {"name": "r²SCAN", "program": "dft", "known_error": "In our tests on 21 metals, its reflectance near 633 nm missed the measured one by 4 percentage points in the median, but by 19 to 28 in copper, TiN and AuAl₂, and in an earlier test by 38 in VN."}, "notes": ["The spectrum is that of independent particles, without local fields or spin–orbit coupling. The free electrons' damping isn't calculated, but taken as 0.1 eV. The transitions between bands are smeared by 0.1 eV, and their lifetimes, which would smooth peaks and dips, are left out.", "A reflectance is a flat surface's at normal incidence, and the colour is that of its mirror reflection in daylight. They and ε are means over polarisations. The film is free-standing and has that mean ε, and the sunlight is AM1.5G. The sphere is far smaller than the wavelength, and a value for a range is a mean over photon energy. The dip is the lowest clear local minimum from 390 to 750 nm, and its place is only rough.", "The lowest plasmon is taken as the first energy at which ε₁ rises through zero with an ε₂ under 2, or under 5 if that zero is sharp. The strongest peak of energy loss can lie far higher. Over 8 eV ε₁ often grazes zero, so the plasmon can be many eV wide, and another zero could have counted. Its energy hasn't been tested against measurement."], "structure": {"cell": {"a": 4.124, "b": 24.029, "c": 4.144}, "sites": [["Y", "4c", 0, 0.0761, 0.25], ["Mg", "4c", 0, 0.7942, 0.25], ["Ga", "4c", 0, 0.3744, 0.25], ["Ga", "4c", 0, 0.475, 0.25], ["Ga", "4c", 0, 0.6815, 0.25]], "relaxed_in": "r²SCAN", "starting_structure": "a calculated one from the Alexandria database"}, "values": {"unscreened_plasma_energy_of_free_electrons_eV": 4.36, "least_unscreened_plasma_energy_over_polarisations_eV": 3.16, "polarisation_of_plasmon_and_onset": "along c", "lowest_plasmon_eV": 13.76, "interband_onset_eV": null, "reflectance_percent": {"450 nm": 49, "550 nm": 46, "633 nm": 51, "650 nm": 50}, "permittivity_at_633_nm": {"ε1": 4.7, "ε2": 20}, "dip_in_reflectance": {"wavelength_nm": 520, "reflectance_percent": 44}, "interband_ε2": {"0.5 eV": 40, "0.75 eV": 20, "1 eV": 19, "1.25 eV": 19, "1.5 eV": 18, "2 eV": 20, "3 eV": 21, "5 eV": 7.8}, "colour_CIELAB": {"L*": 74, "a*": 6, "b*": -1, "C*": 6}, "sunlight_absorbed_by_an_opaque_piece_percent": 46, "daylight_through_a_10_nm_film_percent": 27, "width_of_hyperbolic_range_eV": 0.0, "absorption_of_a_small_sphere_in_water_um2_per_um3": {"400 to 700 nm": 12, "700 to 1350 nm": 7.0}, "mean_interband_ε2_from_800_to_2500_nm": 21}, "ground_state": {"method": "r²SCAN", "program": "dft", "energy_above_hull_meV_per_atom": 6, "magnetic_order": "none"}, "notes_on_the_results": {"notes": ["The free electrons' plasma energy is 4.36 eV (4.8 along a, 3.2 along b and 4.9 along c). The plasmon is given for light polarised along c, where the crystal conducts best. That polarisation's ε₁ first rises through zero at 1.13 eV, but with an ε₂ of 16 that is too damped to count as a plasmon. The lowest zero that is sharp, or has little loss, is the plasmon at 13.76 eV.", "Up to 8 eV, the mean ε₂ of the transitions between bands has a local peak of 21 at 3.0 eV. For light polarised along c, the ε₂ of the transitions between bands is already over 1 at 0.3 eV, the lowest energy that is looked at, so no onset is given. A clear window, in which it stays under 1 just above the plasmon, is looked for only where the plasmon lies under 5 eV.", "At 633 nm, depending on the polarisation, it reflects 48% along a, 49% along b and 54% along c, a contrast of 6 points.", "Between 0.5 and 5 eV, a small sphere of it in water absorbs with its most prominent peak at 2.28 eV, where its cross-section for each volume is 14 μm² per μm³ and ε is 2.4 + 11i for the polarisation that absorbs most. By 5 eV that cross-section has risen further, to 57. The sphere's plasmon needs ε₁ near −3.5 and a small ε₂.", "From 0.80 eV to 1.39 eV, ε₁ is negative for one polarisation and positive for another, and that is the widest of several such stretches. But to count as hyperbolic it has to be larger in size than ε₂ in both, and no such range is 0.05 eV wide. Within that stretch it comes nearest at 0.96 eV, where ε is −12 + 16i along a, 5.6 + 32i along b and −9.1 + 16i along c."]}, "run_times": {"this_property": ["r²SCAN single point with independent-particle optics (10 atoms, 432 k-points, 131 bands, k·p interpolation between the k-points): 2.1 min on 4 vCPUs (AMD EPYC)."]}}